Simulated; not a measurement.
{"formula": "VCo2Pd", "space_group": "R-3m", "property": "plasma frequency and Fermi velocity", "method": {"name": "r²SCAN", "program": "The DFT code and BoltzTraP2 26.3.1", "known_error": "In our tests on 28 metals, its plasma frequencies missed the measured ones by 13% in the median and were mostly too high, most of all in the magnets Fe and FeSn, at 1.7 and 2.6 times the measured."}, "notes": ["BoltzTraP2 interpolated the bands from 423 irreducible k-points. The sums over the Fermi surface are at 300 K, without spin–orbit coupling. The plasma frequency is Drude's, unscreened. All electrons are taken to have one mean free path λ, which isn't calculated. Correlations that make electrons heavier are left out.", "These are the figures of the magnetic order that is given, and can change much with that order.", "The remaining notes are on the crystal's structure and ground state.", "r²SCAN puts the magnetic metals Cr, Fe and Co too low in energy beside many of their compounds, so one that has been made can seem unstable, most of all where that element is among its competing phases.", "r²SCAN can give a metal moments that are too large, or that the real one lacks, and can choose the wrong order."], "values": {"plasma_frequency_eV": 3.14, "rms_fermi_velocity_1e5_m_per_s": 2.87, "resistivity_times_mean_free_path_1e-16_ohm_m2": 17.2, "lowest_plasma_frequency_eV": 2.81, "highest_plasma_frequency_eV": 3.29, "resistivity_times_mean_free_path_along_best_axis_1e-16_ohm_m2": 15.7, "resistivity_times_mean_free_path_along_worst_axis_1e-16_ohm_m2": 21.4, "spin_polarisation_of_current_percent": -4}, "structure": {"cell": {"a": 5.206, "c": 18.888}, "sites": [["V", "3a", 0, 0, 0], ["V", "6c", 0, 0, 0.2131], ["Co", "18h", 0.1641, 0.8359, 0.5523], ["Pd", "9e", 0.5, 0, 0]], "relaxed_in": "r²SCAN", "starting_structure": "a guess, made by putting other elements into another crystal's structure, and relaxing or resizing it with learned potentials"}, "ground_state": {"method": "r²SCAN", "program": "dft", "energy_above_hull_meV_per_atom": 85, "magnetic_order": "ferrimagnetic"}, "notes_on_the_results": {"notes": ["The plasma frequency is 3.29 eV in the ab plane and 2.81 along c, with a root mean square of 3.14.", "The resistivity times λ is 15.7 × 10⁻¹⁶ Ω m² in the ab plane and 21.4 along c, with a harmonic mean of 17.2.", "The mean plasma frequency is 2.17 eV for the majority spin and 2.27 eV for the minority spin, which add in squares. In these sums the two spins have 0.12 and 0.44 states per eV and atom, with root-mean-square velocities of 4.26 and 2.35 × 10⁵ m/s. With one relaxation time, the current's spin polarisation is 4%, in favour of the minority spin."]}, "run_times": {"this_property": ["r²SCAN single point with band energies, 6 runs (12 atoms, 675 k-points, spin-polarised): from 26 s (bands at 72 k-points) to 53 s (bands at 320 k-points) on 16 vCPUs, summing to 4.2 min.", "BoltzTraP2, band interpolation and Boltzmann transport, 3 runs (12 atoms, 19 bands): from 5 s (72 irreducible k-points) to 7 s (423 irreducible k-points) on 4 vCPUs (AMD EPYC), summing to 18 s.", "Together these used 68 vCPU-minutes."]}}